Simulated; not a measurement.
{"formula": "TiRhIr4", "space_group": "Cmmm", "property": "plasma frequency and Fermi velocity", "method": {"name": "r²SCAN", "program": "The DFT code and BoltzTraP2 26.3.1", "known_error": "In our tests on 28 metals, its plasma frequencies missed the measured ones by 13% in the median and were mostly too high, most of all in the magnets Fe and FeSn, at 1.7 and 2.6 times the measured."}, "notes": ["BoltzTraP2 interpolated the bands from 2621 irreducible k-points. The sums over the Fermi surface are at 300 K, without spin–orbit coupling. The plasma frequency is Drude's, unscreened. All electrons are taken to have one mean free path λ, which isn't calculated. Correlations that make electrons heavier are left out."], "structure": {"cell": {"a": 3.831, "b": 11.6, "c": 3.84}, "sites": [["Ti", "2a", 0, 0, 0], ["Rh", "2c", 0.5, 0, 0.5], ["Ir", "4i", 0, 0.3358, 0], ["Ir", "4j", 0, 0.169, 0.5]], "relaxed_in": "r²SCAN", "starting_structure": "a calculated one from the Alexandria database"}, "values": {"plasma_frequency_eV": 5.44, "rms_fermi_velocity_1e5_m_per_s": 4.32, "resistivity_times_mean_free_path_1e-16_ohm_m2": 8.06, "lowest_plasma_frequency_eV": 3.99, "highest_plasma_frequency_eV": 6.15, "resistivity_times_mean_free_path_along_best_axis_1e-16_ohm_m2": 6.62, "resistivity_times_mean_free_path_along_worst_axis_1e-16_ohm_m2": 12.3}, "ground_state": {"method": "r²SCAN", "program": "dft", "energy_above_hull_meV_per_atom": 57, "magnetic_order": "none"}, "notes_on_the_results": {"notes": ["The plasma frequency is 6.15 eV along a, 5.92 along c and 3.99 along b, with a root mean square of 5.44. On their own k-mesh, these sums have 0.86 states per eV and atom at the Fermi level.", "The resistivity times λ is 6.62 × 10⁻¹⁶ Ω m² along a, 7.15 along c and 12.3 along b, with a harmonic mean of 8.06."]}, "run_times": {"this_property": ["r²SCAN single point with band energies, 4 runs (6 atoms, 540 k-points): from 20 s to 28 s (both of those: bands at 320 k-points) on 4 vCPUs (Intel Xeon), summing to 94 s.", "r²SCAN single point with band energies, 4 runs (6 atoms, 540 k-points): from 5 s (bands at 375 k-points) to 10 s (bands at 1,311 k-points) on 16 vCPUs (AMD EPYC), summing to 32 s.", "BoltzTraP2, band interpolation and Boltzmann transport, 4 runs (6 atoms): from 7 s (9 bands, 156 irreducible k-points) to 69 s (10 bands, 2,621 irreducible k-points) on 4 vCPUs (Intel Xeon), summing to 1.7 min.", "Together these used 22 vCPU-minutes."]}}